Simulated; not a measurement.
{"material": "amorphous Al₀.₉Si₀.₁O₁.₅₅ on monolayer WS₂", "family": "amorphous insulators on monolayer channels", "design": {"channel": "WS2", "host": "Al", "guest": "Si", "share": 0.1, "nitrogen": 0}, "what": "one cell of amorphous Al₀.₉Si₀.₁O₁.₅₅", "formula": "Al44O76Si5", "method": "Quenched from the melt with the learned potential PET-MAD, which also gave the vibrations, and relaxed with its cell in r²SCAN (our DFT code). The gap with vibrations is from one snapshot, so its difference from the gap at rest is noisy. A gap is at Γ. It passes over one filled level for every 20 anions, and up to as many empty ones that are spread over fewer than ten atoms. Our DFT code is version 0.2.0, and VASP is version 6.6.1, in our patched build r10. PET-MAD gives forces in two ways, as the gradient of its energy and by a quicker direct prediction, which needn't agree with it. This cell was quenched with the gradient, and the glasses in the method's own check against measurements with the direct forces. The optical permittivity is from r²SCAN in VASP.", "check_against_measurements": {"summary": "This method failed its check, against 20 barriers for holes by photoemission on MoS₂ and WS₂ of one or more layers. A change of insulator was 1.31 eV off (root mean square), where 0.5 was allowed and predicting no change gives 1.28. The values were 1.0 eV off, and the worst, one each of TiO₂ and ZnO, 2.5 eV. Three changes of channel on silica were 0.95 eV off, against 0.57. Six conduction edges by internal photoemission were from 0.4 eV too low to 1.4 eV too high. These figures are from before hydrogen was tethered to the anions in the melt. The channel's gap, which the barrier for electrons subtracts, is unchecked, as are the density, the permittivity and the bonds.", "properties": {}}, "caveats": ["By our own rule, a cell is partly crystallised if its cations' strongest Bragg peak is over half a perfect crystal's. Glassy ones have 0.15 to 0.4 of it, and some lie between.", "The hybrid's gaps of these glasses can miss those of real films by about 2 eV either way. Silica's is 9.9 eV against a measured 8.9 (Afanas'ev and Stesmans, 2000)."], "quench_ps": 13.8, "partly_crystallised": false, "density_g_cm3": 2.898, "optical_permittivity_zz": 2.61, "gap_ev": {"r2scan": 4.602, "hse06": 5.685, "dielectric_dependent_pbe0": 7.782, "dielectric_dependent_pbe0_with_vibrations": 7.485}, "cations": {"Al": {"anions_around": 4.591, "median_bond_angstrom": 1.813}, "Si": {"anions_around": 4.2, "median_bond_angstrom": 1.638}}, "largest_force_left_ev_angstrom": 0.029, "structure_from_learned_potential": {"lattice_angstrom": [[11.331, 0.0, 0.0], [0.0, 11.331, 0.0], [0.0, 0.0, 11.331]], "sites_fractional": [["O", 0.4218, 0.7494, 0.8727], ["O", 0.1775, 0.4491, 0.9282], ["O", 0.3254, 0.5546, 0.7708], ["O", 0.5149, 0.4206, 0.1926], ["O", 0.6789, 0.0971, 0.4512], ["O", 0.2355, 0.6669, 0.5999], ["O", 0.6896, 0.3231, 0.8239], ["Al", 0.5638, 0.3488, 0.9075], ["O", 0.3184, 0.7847, 0.1701], ["O", 0.415, 0.5712, 0.5342], ["O", 0.9974, 0.3055, 0.4966], ["O", 0.373, 0.3377, 0.6235], ["O", 0.1651, 0.5449, 0.1624], ["O", 0.3663, 0.1219, 0.7314], ["Al", 0.9485, 0.9094, 0.3674], ["O", 0.0895, 0.9575, 0.0124], ["Al", 0.3052, 0.126, 0.2564], ["Al", 0.8331, 0.2637, 0.8412], ["Si", 0.8264, 0.73, 0.861], ["Al", 0.3217, 0.6694, 0.4491], ["O", 0.7638, 0.7572, 0.1587], ["Al", 0.7608, 0.9717, 0.4992], ["Al", 0.1699, 0.5946, 0.0073], ["Al", 0.4109, 0.9786, 0.7048], ["Al", 0.5577, 0.1062, 0.0904], ["Si", 0.6338, 0.8238, 0.7056], ["Al", 0.8987, 0.2381, 0.1462], ["O", 0.9624, 0.7768, 0.4479], ["O", 0.1096, 0.2109, 0.9477], ["Al", 0.4866, 0.2892, 0.2842], ["Al", 0.8397, 0.4844, 0.9951], ["Al", 0.9392, 0.7233, 0.1355], ["O", 0.9219, 0.3818, 0.899], ["O", 0.8629, 0.433, 0.3191], ["Al", 0.5667, 0.5738, 0.5673], ["Si", 0.4302, 0.2464, 0.7155], ["Al", 0.3267, 0.3056, 0.4724], ["O", 0.5625, 0.8856, 0.2427], ["O", 0.6923, 0.0579, 0.1731], ["O", 0.8619, 0.192, 0.2989], ["Al", 0.6532, 0.3684, 0.1375], ["O", 0.5849, 0.258, 0.0324], ["Al", 0.7074, 0.9008, 0.2193], ["O", 0.6295, 0.465, 0.648], ["Si", 0.9212, 0.6446, 0.4131], ["O", 0.847, 0.2589, 0.6826], ["Al", 0.42, 0.8476, 0.2609], ["O", 0.5588, 0.6508, 0.234], ["O", 0.2348, 0.9779, 0.5282], ["O", 0.2646, 0.3154, 0.1585], ["Al", 0.2493, 0.4393, 0.2522], ["Al", 0.7022, 0.3322, 0.6533], ["O", 0.7026, 0.9114, 0.6219], ["Al", 0.213, 0.6904, 0.226], ["Al", 0.1445, 0.2416, 0.0996], ["O", 0.3497, 0.9865, 0.3137], ["O", 0.5779, 0.7237, 0.024], ["O", 0.1813, 0.7211, 0.3838], ["O", 0.3272, 0.5775, 0.011], ["Al", 0.4835, 0.532, 0.2977], ["O", 0.4059, 0.7966, 0.4189], ["O", 0.7033, 0.5295, 0.0964], ["Al", 0.9999, 0.2379, 0.6406], ["Al", 0.7367, 0.4767, 0.4125], ["O", 0.4223, 0.3153, 0.8421], ["O", 0.9458, 0.5585, 0.0803], ["O", 0.9167, 0.7811, 0.9669], ["O", 0.7904, 0.6155, 0.4519], ["Al", 0.0565, 0.0013, 0.1679], ["Al", 0.0738, 0.3472, 0.8725], ["O", 0.0219, 0.3314, 0.1478], ["O", 0.5316, 0.9861, 0.9992], ["O", 0.3335, 0.5876, 0.3056], ["O", 0.9606, 0.6335, 0.2761], ["O", 0.906, 0.9754, 0.5431], ["Al", 0.0141, 0.0758, 0.9336], ["O", 0.0859, 0.329, 0.7239], ["O", 0.1642, 0.7115, 0.8776], ["Al", 0.0798, 0.437, 0.4757], ["O", 0.9683, 0.8706, 0.2108], ["Al", 0.8747, 0.3034, 0.4048], ["O", 0.2884, 0.8866, 0.7331], ["O", 0.24, 0.1903, 0.3986], ["Al", 0.5468, 0.132, 0.5239], ["O", 0.5879, 0.7102, 0.6393], ["O", 0.5059, 0.4906, 0.9307], ["O", 0.0412, 0.9722, 0.7902], ["Al", 0.141, 0.0849, 0.4597], ["O", 0.5882, 0.5133, 0.4147], ["Al", 0.1584, 0.9668, 0.6726], ["O", 0.8002, 0.5956, 0.8892], ["O", 0.9595, 0.1061, 0.0992], ["Al", 0.2888, 0.7234, 0.7781], ["O", 0.1816, 0.1026, 0.1675], ["O", 0.0176, 0.5789, 0.5046], ["Al", 0.3062, 0.5076, 0.6254], ["O", 0.5659, 0.2166, 0.657], ["O", 0.7969, 0.337, 0.0813], ["O", 0.1081, 0.4347, 0.3279], ["O", 0.4484, 0.1608, 0.1971], ["O", 0.2203, 0.4261, 0.5253], ["O", 0.4655, 0.2201, 0.4323], ["O", 0.469, 0.0, 0.5567], ["O", 0.0881, 0.1115, 0.6055], ["Al", 0.7153, 0.1407, 0.3023], ["Al", 0.9468, 0.8966, 0.6764], ["O", 0.5325, 0.9109, 0.7679], ["Al", 0.0056, 0.4827, 0.2119], ["Al", 0.3638, 0.9398, 0.4586], ["O", 0.6463, 0.2751, 0.2717], ["Al", 0.0758, 0.8166, 0.9561], ["O", 0.7899, 0.9262, 0.3516], ["O", 0.1007, 0.7277, 0.0894], ["O", 0.6917, 0.8007, 0.8423], ["Al", 0.3394, 0.461, 0.8979], ["O", 0.0813, 0.8387, 0.6232], ["O", 0.8815, 0.7722, 0.7375], ["Si", 0.6543, 0.662, 0.1326], ["Al", 0.4617, 0.6349, 0.97], ["Al", 0.1044, 0.7238, 0.5238], ["O", 0.056, 0.02, 0.3463], ["O", 0.3708, 0.3849, 0.3456], ["Al", 0.5399, 0.8543, 0.9227], ["O", 0.7517, 0.341, 0.4933], ["O", 0.881, 0.1282, 0.8805]]}, "structure_after_r2scan": {"lattice_angstrom": [[11.637, 0.18, 0.148], [0.18, 10.904, -0.037], [0.148, -0.037, 11.491]], "sites_fractional": [["O", 0.4157, 0.7825, 0.8998], ["O", 0.1788, 0.4521, 0.9194], ["O", 0.3182, 0.5722, 0.7575], ["O", 0.5227, 0.4238, 0.2077], ["O", 0.677, 0.091, 0.4564], ["O", 0.2108, 0.6313, 0.5464], ["O", 0.6863, 0.3397, 0.8287], ["Al", 0.5608, 0.3718, 0.9221], ["O", 0.362, 0.7557, 0.1478], ["O", 0.4058, 0.571, 0.5317], ["O", 0.9965, 0.2979, 0.5011], ["O", 0.3833, 0.345, 0.6247], ["O", 0.1898, 0.5353, 0.1501], ["O", 0.3706, 0.1285, 0.7355], ["Al", 0.9445, 0.9055, 0.3623], ["O", 0.0706, 0.9601, 0.0001], ["Al", 0.3117, 0.1253, 0.2464], ["Al", 0.8305, 0.2706, 0.846], ["Si", 0.8196, 0.7303, 0.8568], ["Al", 0.3141, 0.6639, 0.4337], ["O", 0.7655, 0.7617, 0.1496], ["Al", 0.7557, 0.9574, 0.494], ["Al", 0.1422, 0.6055, 0.9975], ["Al", 0.4, 0.9746, 0.7046], ["Al", 0.5726, 0.1175, 0.0978], ["Si", 0.6231, 0.8287, 0.7076], ["Al", 0.9058, 0.2505, 0.1725], ["O", 0.9576, 0.7565, 0.4146], ["O", 0.1065, 0.2153, 0.9621], ["Al", 0.4959, 0.2853, 0.2992], ["Al", 0.8509, 0.4892, 0.0051], ["Al", 0.9536, 0.7293, 0.1308], ["O", 0.9234, 0.3823, 0.9046], ["O", 0.854, 0.4561, 0.3727], ["Al", 0.5465, 0.5836, 0.5709], ["Si", 0.4363, 0.2538, 0.72], ["Al", 0.3283, 0.2898, 0.4786], ["O", 0.576, 0.9013, 0.248], ["O", 0.7079, 0.0678, 0.1698], ["O", 0.8629, 0.2004, 0.3145], ["Al", 0.6616, 0.3732, 0.151], ["O", 0.5983, 0.2742, 0.0391], ["Al", 0.717, 0.908, 0.2113], ["O", 0.6513, 0.4819, 0.6276], ["Si", 0.9017, 0.6129, 0.3989], ["O", 0.8473, 0.2551, 0.6916], ["Al", 0.4479, 0.8311, 0.2545], ["O", 0.5596, 0.6681, 0.2324], ["O", 0.2401, 0.9586, 0.5196], ["O", 0.2673, 0.2917, 0.1717], ["Al", 0.2667, 0.4314, 0.255], ["Al", 0.7, 0.328, 0.6631], ["O", 0.6937, 0.9066, 0.6177], ["Al", 0.2284, 0.6921, 0.2045], ["Al", 0.1465, 0.232, 0.1097], ["O", 0.3573, 0.9737, 0.2997], ["O", 0.5766, 0.7347, 0.0265], ["O", 0.1869, 0.7305, 0.3522], ["O", 0.2951, 0.6228, 0.9716], ["Al", 0.4969, 0.5444, 0.3038], ["O", 0.4129, 0.7833, 0.4066], ["O", 0.7069, 0.5341, 0.1003], ["Al", 0.9988, 0.2248, 0.6424], ["Al", 0.7238, 0.4876, 0.474], ["O", 0.4339, 0.3343, 0.841], ["O", 0.9817, 0.565, 0.0544], ["O", 0.9078, 0.7905, 0.9536], ["O", 0.7797, 0.6388, 0.467], ["Al", 0.0623, 0.9893, 0.1666], ["Al", 0.0752, 0.3474, 0.8752], ["O", 0.0304, 0.3362, 0.161], ["O", 0.5482, 0.0016, 0.0016], ["O", 0.3441, 0.5797, 0.297], ["O", 0.9468, 0.6125, 0.2561], ["O", 0.8978, 0.9554, 0.5306], ["Al", 0.9992, 0.0997, 0.967], ["O", 0.0799, 0.3053, 0.7337], ["O", 0.1366, 0.7225, 0.8717], ["Al", 0.0863, 0.4246, 0.4717], ["O", 0.9581, 0.8757, 0.203], ["Al", 0.8684, 0.3076, 0.4268], ["O", 0.2802, 0.8784, 0.7333], ["O", 0.2458, 0.174, 0.398], ["Al", 0.5496, 0.1225, 0.5341], ["O", 0.5623, 0.7165, 0.6509], ["O", 0.478, 0.5105, 0.9612], ["O", 0.0318, 0.9367, 0.767], ["Al", 0.1447, 0.069, 0.4529], ["O", 0.587, 0.5274, 0.4226], ["Al", 0.1531, 0.9384, 0.6542], ["O", 0.7972, 0.5957, 0.9007], ["O", 0.9694, 0.1161, 0.1208], ["Al", 0.2882, 0.7306, 0.8277], ["O", 0.1888, 0.0824, 0.1636], ["O", 0.0068, 0.5639, 0.4893], ["Al", 0.2927, 0.5085, 0.6158], ["O", 0.5702, 0.2171, 0.6637], ["O", 0.8102, 0.3477, 0.1026], ["O", 0.1264, 0.4415, 0.3275], ["O", 0.4593, 0.1623, 0.2023], ["O", 0.2134, 0.3934, 0.538], ["O", 0.4692, 0.2095, 0.4422], ["O", 0.4622, 0.9916, 0.5576], ["O", 0.0825, 0.0902, 0.5968], ["Al", 0.7246, 0.1337, 0.3114], ["Al", 0.9445, 0.8678, 0.6526], ["O", 0.5269, 0.9236, 0.7712], ["Al", 0.0454, 0.4929, 0.2002], ["Al", 0.3709, 0.9357, 0.4468], ["O", 0.6507, 0.2715, 0.2802], ["Al", 0.0419, 0.8484, 0.8969], ["O", 0.7913, 0.9384, 0.3426], ["O", 0.1125, 0.7357, 0.1058], ["O", 0.6874, 0.8038, 0.837], ["Al", 0.3357, 0.4837, 0.8894], ["O", 0.0766, 0.8183, 0.5899], ["O", 0.8746, 0.7552, 0.7298], ["Si", 0.6555, 0.6728, 0.1279], ["Al", 0.4303, 0.6741, 0.017], ["Al", 0.0923, 0.7063, 0.4806], ["O", 0.0593, 0.0073, 0.3432], ["O", 0.3695, 0.3706, 0.3529], ["Al", 0.5445, 0.8675, 0.9248], ["O", 0.7425, 0.3231, 0.5089], ["O", 0.8756, 0.1316, 0.8976]]}, "run_times": ["r²SCAN and HSE06 on the channel in our DFT code, 2 runs (3 to 12 atoms): 22 to 28 s each on 16 vCPUs (AMD EPYC, Intel Xeon).", "melt and quench of the film with PET-MAD, 16 runs (147 atoms): 881 to 2,013 s each on 4 vCPUs (Intel Xeon).", "relaxation of the sheet on the film with PET-MAD and D3, 16 runs (183 atoms): 630 to 2,398 s each on 4 vCPUs (AMD EPYC).", "r²SCAN+rVV10 relaxation of the stack in our DFT code, 16 runs (183 atoms): 53 to 1,229 s each on 16 vCPUs (AMD EPYC, Intel Xeon).", "melt, quench and vibrations of the glass with PET-MAD, on its energy's gradient, 6 runs (125 atoms): 4,463 to 4,611 s each on 4 vCPUs (AMD EPYC).", "r²SCAN relaxation of the glass in our DFT code, 6 runs (125 atoms): 143 to 1,448 s each on 16 vCPUs (AMD EPYC, Intel Xeon).", "levels of the glass in our DFT code, once with HSE06 and twice with dielectric-dependent PBE0, 6 runs (125 atoms): 157 to 767 s each on 16 vCPUs (AMD EPYC, Intel Xeon)."]}